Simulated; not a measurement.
{"formula": "CsScP2Se4S3", "space_group": "C2", "property": "relaxed structure and formation energy", "method": {"name": "r²SCAN+rVV10", "program": "dft"}, "notes": ["A learned potential took the relaxation's first steps, and DFT finished it. No distortion of lower symmetry was looked for, except any that an order of spins or orbitals brings, so the crystal may be unstable against one.", "The hull is built from a list of measured and predicted phases of these elements, in the same method. Most of those were relaxed by a learned potential and then loosely by DFT, which in a few left the potential's cell as it was.", "In our tests the cohesive energies of 22 transition metals missed by 0.4 eV per atom on average, and a compound carries its elements' errors in proportion.", "A label such as Se1 counts that element's sites, in the structure's order.", "Our list of phases has no other structure of this formula, so none was compared.", "The gap in r²SCAN+rVV10 is typically 20 to 30% too narrow, by our tests."], "values": {"formation_energy_eV_per_atom": -0.889, "energy_above_hull_meV_per_atom": 5, "cohesive_energy_eV_per_atom": 3.81, "band_gap_eV": 1.81, "gap_is_direct": false, "least_direct_gap_eV": 1.83, "density_g_per_cm3": 3.57, "volume_Å3_per_atom": 27.56, "magnetic_order": "none", "dimensions_of_bonding": 3, "is_polar": true, "nearest_neighbours_Å": {"P–S": 2.02, "P–Se": 2.18, "Sc–S": 2.6, "Cs–S": 3.58}, "neighbours": {"Cs": "4 S (2 at 3.58 and 2 at 3.60 Å) and 8 Se at 3.80 to 4.22 Å", "Sc": "2 S at 2.60 Å and 4 Se (2 at 2.69 and 2 at 2.72 Å) [ScS₂Se₄ octahedron, angles 82 to 106°]", "P": "2 S at 2.02 and 2.15 Å and 2 Se at 2.18 Å", "Se1 and Se2": "1 P at 2.18 Å, 1 Sc at 2.69 to 2.72 Å (P–Se–Sc 85°) and 2 Cs at 3.80 to 4.22 Å", "S1": "2 P at 2.15 Å (106° apart) and 2 Cs at 3.58 Å", "S2": "1 P at 2.02 Å, 1 Sc at 2.60 Å (P–S–Sc 114°) and 1 Cs at 3.60 Å"}, "shortest_distances_of_other_pairs_Å": {"Cs–P": 4.33}, "lowest_mixture_of_other_formulas": [{"formula": "CsScP2Se7", "space_group": "C2", "share_of_atoms": 0.571, "formation_energy_eV_per_atom": -0.802, "structure_is_from": "OQMD"}, {"formula": "CsScP2S7", "space_group": "C2", "share_of_atoms": 0.429, "formation_energy_eV_per_atom": -1.016, "structure_is_from": "OQMD"}], "energy_above_that_mixture_meV_per_atom": 5}, "structure": {"cell": {"a": 9.029, "b": 10.075, "c": 6.777, "beta": 100.34}, "sites": [["Cs", "2a", 0, 0, 0], ["Sc", "2b", 0, 0.5911, 0.5], ["P", "4c", 0.1916, 0.244, 0.5836], ["Se", "4c", 0.1583, 0.6206, 0.203], ["Se", "4c", 0.208, 0.7679, 0.6833], ["S", "2b", 0, 0.1156, 0.5], ["S", "4c", 0.1345, 0.4048, 0.7312]], "relaxed_in": "r²SCAN+rVV10", "before_relaxation": {"source": "a calculated one from the Open Quantum Materials Database", "space_group": "C2", "cell": {"a": 9.076, "b": 10.305, "c": 7.045, "beta": 100.12}, "sites": [["Cs", "2a", 0, 0, 0], ["Sc", "2b", 0, 0.5836, 0.5], ["P", "4c", 0.1927, 0.2405, 0.5811], ["Se", "4c", 0.1591, 0.6157, 0.213], ["Se", "4c", 0.2033, 0.7606, 0.6772], ["S", "2b", 0, 0.1156, 0.5], ["S", "4c", 0.1371, 0.4, 0.7228]]}}, "notes_on_the_results": {"notes": ["Through its 4 Se and 2 S, Sc shares edges with 2 P, and corners with 2 P. Through its 2 Se and 2 S, P shares an edge with 1 Sc, and corners with 1 Sc and 1 P (P–S–P 106°). That count leaves out Cs.", "The formation energy is relative to bcc Cs, hcp Sc (ferromagnetic in r²SCAN+rVV10, unlike the real metal; the moments lower that metal by about 40 meV per Sc atom), black P (measured enthalpies usually start from red P or else from white P, which lies higher), trigonal Se and orthorhombic S₈.", "No moments survive from a start with parallel spins.", "The band gap is indirect, from a point near k = (0.27, 0, −0.27) to Γ. At their nearest, the two edges' k-points lie 0.29 Å⁻¹ apart. The least direct gap lies at Γ. Here k is in the reciprocal axes of the conventional cell."], "on_the_method": {"known_error": "On compounds with a large volume per atom in our tests, it missed measured formation enthalpies by 0.06 eV per atom and volumes by 1.7% on average. Its competing phases and elements may have used any of our builds. Put on one zero, their energies agreed within 0.13 meV per atom in nine of ten, but about one magnetic run in fifty ended in another state."}}, "run_times": {"relaxation_and_ground_state": ["The learned potential PET-MAD, first guess at the structure, which DFT may not use (11 atoms): 15 s on 4 vCPUs (AMD EPYC).", "r²SCAN+rVV10 single point (11 atoms, 36 k-points, spin-polarised): 32 s on 4 vCPUs (Intel Xeon).", "r²SCAN+rVV10 single point (11 atoms, 147 k-points): 10 s on 16 vCPUs (Intel Xeon).", "r²SCAN+rVV10 relaxation (11 atoms, 36 k-points, 8 steps): 10 s on 16 vCPUs (AMD EPYC).", "r²SCAN+rVV10 single point with band energies (11 atoms, 36 k-points, bands at 84 k-points): 13 s on 16 vCPUs (Intel Xeon).", "r²SCAN+rVV10 single point with band energies (11 atoms, 36 k-points, bands at 15 k-points): 17 s on 4 vCPUs (Intel Xeon).", "Together these used 13 vCPU-minutes."]}}